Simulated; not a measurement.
{"formula": "Li2ZrF6", "space_group": "P-31m", "property": "relaxed structure and ground state", "method": {"name": "vdW-DF2", "program": "VASP 6.6.1", "in_general": "The crystal is relaxed with density functional theory in VASP, a plane-wave PAW code, using vdW-DF2, a nonlocal van der Waals functional, with spin. DFT starts from a learned potential's guess (PET-MAD or PET-OMat) where that lies near the starting structure, and from the starting structure too where the guess goes far. A few collinear magnetic orders are tried wherever a moment survives, and the relaxation keeps the starting symmetry unless such an order lowers it. All this is at 0 K, for perfectly ordered crystals, without zero-point energy, spin–orbit coupling or a Hubbard U. VASP gives the energies, forces and stresses, and our own optimiser moves the atoms and the cell, with the stress corrected for the finite cutoff."}, "values": {"volume_Å3_per_atom": 11.59, "density_g_per_cm3": 3.49, "formation_energy_eV_per_atom": -3.747, "band_gap_eV": 6.53, "least_direct_gap_eV": 6.6, "magnetic_order": "none"}, "structure": {"cell": {"a": 5.048, "c": 4.726}, "sites": [["Li", "2c", "1/3", "2/3", 0], ["Zr", "1b", 0, 0, 0.5], ["F", "6k", 0.3302, 0, 0.2431]], "relaxed_in": "vdW-DF2", "starting_structure": "a measured one from the Crystallography Open Database", "before_relaxation": {"space_group": "P-31m", "cell": {"a": 4.973, "c": 4.658}, "sites": [["Li", "2c", "1/3", "2/3", 0], ["Zr", "1b", 0, 0, 0.5], ["F", "6k", 0.3276, 0, 0.245]]}}, "measured": ["Measured at an unlisted temperature: a = 4.973 Å and c = 4.658 Å (Brunton, Acta Crystallographica B 29, 2294, 1973; COD 2106851). The relaxed volume is 4.5% larger. In the measured cell, the relaxed fractional coordinates put every atom within 0.02 Å of its measured place."], "notes_on_the_results": {"notes": ["Relaxed Li₂ZrF₆: space group P-31m, 9 atoms in the primitive cell, 11.59 Å³ per atom, 3.49 g/cm³", "Neighbours: Li has 6 F at 2.04 Å [LiF₆ octahedron]. Zr has 6 F at 2.06 Å [ZrF₆ octahedron]. F has 2 Li at 2.04 Å and 1 Zr at 2.06 Å. The shortest Li–Li distance is 2.91 Å and Li–Zr 3.75 Å.", "Formation energy: −3.747 eV per atom, from bcc Li (space group Im-3m), hcp Zr (space group P6_3/mmc) and F₂ molecules.", "Magnetism: no moments survive from a start with parallel spins.", "Band gap (vdW-DF2): 6.53 eV, indirect, from Γ to M. The least direct gap is 6.60 eV, at a point near k = (0.45, 0, 0). Here k is in the reciprocal axes of the conventional cell."]}, "run_times": {"this_calculation": ["VASP, vdW-DF2 single point, 2 runs (9 atoms): 42 s (4×4×4 k-mesh, spin-polarised, light settings) and 62 s (252 k-points) on 16 vCPUs (AMD EPYC).", "The learned potential PET-OMat, finite-difference Hessian to precondition DFT's relaxation (9 atoms): 10 s on 4 vCPUs (AMD EPYC).", "VASP, vdW-DF2 relaxation (9 atoms, 4×4×4 k-mesh, 4 steps): 92 s on 16 vCPUs (Intel Xeon).", "VASP, vdW-DF2 single point with band energies (9 atoms, 96 k-points, bands at 103 k-points): 67 s on 16 vCPUs (AMD EPYC).", "Together these used 71 vCPU-minutes."]}}